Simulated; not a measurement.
{"formula": "PbTe", "space_group": "Fm-3m", "property": "the electronic and static permittivities, Born charges and optical vibrations at Γ", "method": {"name": "the dielectric response, starting from the crystal as relaxed in r²SCANh", "program": "our DFT code", "as_run": ["Our DFT code calculated the response to a field and the vibrations at Γ by perturbation theory in r²SCANh, for the relaxed crystal."], "in_general": "Perturbation theory gives the electronic permittivity and, except in most magnets, the Born charges. Where it can't take the ground state's functional, another stands in. Harmonic vibrations give the ions' part. Against measurements, r²SCAN's electronic permittivity was typically 5% off (HSE06's 2%), at worst 31% high or 66% low, and the top frequency 3%. Across 120 crystals, r²SCAN's static permittivity was typically 4% off below 20, and 21% above. Our DFT code gives the electrons' response and force constants. A repeat uses VASP. Our own scripts take slopes where runs give only forces or Berry phases, impose symmetry and sum rules, find the modes, and apply Gonze and Lee's formulas."}, "notes": ["Our DFT code calculated the response to a field and the vibrations at Γ by perturbation theory in r²SCANh, for the relaxed crystal."], "caution": "Some of these results are doubtful; see the notes after them.", "structure": {"cell": {"a": 6.523}, "sites": [["Pb", "4a", 0, 0, 0], ["Te", "4b", 0.5, 0.5, 0.5]], "relaxed_in": "r²SCANh", "starting_structure": "a measured one from the Crystallography Open Database"}, "values": {"electronic_permittivity": null, "static_permittivity": null, "refractive_index": null, "birefringence": null, "lowest_optical_vibration_at_Γ_in_cm⁻¹": null, "highest_vibration_at_Γ_without_the_longitudinal_shift_in_cm⁻¹": null, "highest_vibration_at_Γ_with_the_longitudinal_shift_in_cm⁻¹": null}, "notes_on_the_results": {"notes": ["This tool's values are printed only as calculated, and are too unsure to count as results. The response to a field didn't converge with the k-points of our usual mesh, nor with those of a finer one.", "Electronic permittivity ε∞, with the ions held: 19.55. Well below the gap and above the vibrations, the mean gives a refractive index of 4.422.", "Born charges in e, as means over directions: Pb +5.76, Te −5.76.", "The static permittivity is too unsure to count as a result. A polar vibration, at 15i cm⁻¹, is too near zero to tell whether the crystal would distort, since for such a vibration a real frequency under 20 cm⁻¹ can't be told from an imaginary one. From the electrons and the real vibrations alone, the static permittivity would be 19.6.", "Optical vibrations at Γ, without the longitudinal shift, in cm⁻¹: 15i* (×3). Those marked * are infrared-active. With the field that a long polar wave brings, the highest frequency in any direction is 123 cm⁻¹."], "on_the_method": {"caveats": ["This tool's values are printed only as calculated, and are too unsure to count as results.", "The static permittivity is too unsure to count as a result. A polar vibration, at 15i cm⁻¹, is too near zero to tell whether the crystal would distort, since for such a vibration a real frequency under 20 cm⁻¹ can't be told from an imaginary one."]}}, "run_times": {"this_calculation": ["Our DFT code, r²SCANh DFPT Γ-point phonons with their ground state (2 atoms, 7×7×7 k-mesh): 76 s on 16 vCPUs (Intel Xeon).", "Our DFT code, r²SCANh single point (2 atoms, 5×5×5 k-mesh): 8 s on 16 vCPUs (Intel Xeon).", "Our DFT code, r²SCANh DFPT permittivity and Born charges with their ground state (2 atoms, 5×5×5 k-mesh): 14 s on 16 vCPUs (Intel Xeon).", "Our DFT code, r²SCANh DFPT permittivity and Born charges with their ground state (2 atoms, 432 k-points): 21 s on 32 vCPUs (AMD EPYC).", "Our DFT code, r²SCAN DFPT permittivity and Born charges with their ground state, 3 runs (2 atoms): from 7 s (5×5×5 k-mesh) to 67 s (7×7×7 k-mesh, 12×12×12 non-uniform k-mesh for the field's response in a reduced basis) on 4 vCPUs (Intel Xeon), summing to 90 s.", "Together these used 43 vCPU-minutes."]}}